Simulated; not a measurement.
{"formula": "BaFe3Ge2", "space_group": "P6_3/mmc", "property": "band gap", "method": {"name": "HSE06, without phonons or spin–orbit coupling", "program": "dft", "known_error": "In our tests HSE06 closed several narrow gaps, of up to 0.3 eV, and an optical one of 0.75 eV. A zero can also be false where the real crystal has a lower symmetry."}, "notes": ["The remaining notes are on the crystal's structure and ground state.", "r²SCAN puts the magnetic metals Cr, Fe and Co too low in energy beside many of their compounds, so one that has been made can seem unstable, most of all where that element is among its competing phases.", "r²SCAN can give a metal moments that are too large, or that the real one lacks, and can choose the wrong order."], "structure": {"cell": {"a": 4.084, "c": 15.795}, "sites": [["Ba", "2b", 0, 0, 0.25], ["Fe", "2a", 0, 0, 0], ["Fe", "4f", "1/3", "2/3", 0.0576], ["Ge", "4f", "1/3", "2/3", 0.5993]], "relaxed_in": "r²SCAN", "starting_structure": "a calculated one from the Alexandria database"}, "values": {"band_gap_eV": 0.0}, "ground_state": {"method": "r²SCAN", "program": "dft", "energy_above_hull_meV_per_atom": 105, "band_gap_eV": 0.0, "magnetic_order": "antiferromagnetic"}, "run_times": {"this_property": ["HSE06 single point with band energies (12 atoms, 98 k-points, bands at 8 k-points, spin-polarised): 5.8 min on 16 vCPUs (Intel Xeon).", "HSE06 single point (12 atoms, 98 k-points, spin-polarised): 61 s on 16 vCPUs (AMD EPYC).", "Together these used 1.8 vCPU-hours."]}}